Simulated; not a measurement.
{"formula": "Ga2GeSe", "space_group": "I-42d", "property": "infrared spectrum", "method": {"name": "r²SCAN, from the harmonic vibrations at Γ and the Born charges", "program": "dft", "known_error": "In our tests of r²SCAN on 200 measured infrared and Raman lines of 41 crystals, half of the frequencies were within 1.6% and nine in ten within 7%, soft ones worst, but no intensity was compared with a measurement."}, "notes": ["By symmetry, the optical modes are A1 + 3B1, seen in Raman spectra alone; 3B2 + 6E, seen in both Raman and infrared spectra; and 2A2, seen in neither.", "The lines are at their harmonic, transverse frequencies. Stability away from Γ wasn't calculated. Only some are described one by one, mostly the strongest. Intensities are areas, averaged over directions and for a mole of the formula as it's written. A relative one has the largest as 100. Brackets give the direction of the field that is absorbed. Only the main shares of the kinetic energy are given. A line with no motion named may still stretch bonds."], "caution": "Some of these results are doubtful; see the notes after them.", "structure": {"cell": {"a": 5.728, "c": 11.581}, "sites": [["Ga", "8d", 0.2283, 0.25, 0.125], ["Ge", "4a", 0, 0, 0], ["Se", "4b", 0, 0, 0.5]], "relaxed_in": "r²SCAN", "starting_structure": "a calculated one from the Alexandria database"}, "values": {"infrared_active_lines": 9, "strongest_line_cm-1": 184, "its_intensity_km_per_mol": 202, "total_intensity_km_per_mol": 762, "highest_polar_longitudinal_frequency_cm-1": 302, "lines": [{"frequency_cm-1": 70, "symmetry": "E (⊥ c)", "relative_intensity": 0, "raman_active": true, "kinetic_energy": "Ga 66%, Se 20%"}, {"frequency_cm-1": 162, "symmetry": "E (⊥ c)", "relative_intensity": 42, "raman_active": true, "kinetic_energy": "Se 75%, Ge 19%", "motion": "stretches Ga–Se"}, {"frequency_cm-1": 169, "symmetry": "B2 (∥ c)", "relative_intensity": 86, "raman_active": true, "kinetic_energy": "Se 56%, Ga 43%", "motion": "stretches Ga–Se"}, {"frequency_cm-1": 184, "symmetry": "E (⊥ c)", "relative_intensity": 100, "raman_active": true, "kinetic_energy": "Se 69%, Ga 28%", "motion": "stretches Ga–Se"}, {"frequency_cm-1": 240, "symmetry": "E (⊥ c)", "relative_intensity": 76, "raman_active": true, "kinetic_energy": "Ge 57%, Ga 39%", "motion": "stretches Ga–Ge"}, {"frequency_cm-1": 286, "symmetry": "E (⊥ c)", "relative_intensity": 39, "raman_active": true, "kinetic_energy": "Ge 51%, Ga 49%", "motion": "stretches Ga–Ge"}, {"frequency_cm-1": 297, "symmetry": "B2 (∥ c)", "relative_intensity": 32, "raman_active": true, "kinetic_energy": "Ga 51%, Ge 49%", "motion": "stretches Ga–Ge"}], "all_absorbing_lines_cm-1": [70, 90, 104, 162, 169, 184, 240, 286, 297], "their_relative_intensities": [0, 1, 1, 42, 86, 100, 76, 39, 32]}, "ground_state": {"method": "r²SCAN", "program": "dft", "energy_above_hull_meV_per_atom": 0, "magnetic_order": "none"}, "notes_on_the_results": {"notes": ["The second strongest line, at 169 cm⁻¹, is 86% as strong as the strongest, so a small error could make them change places.", "The Born charges, as means over directions and each element's atoms, are 2.06 for Ga, −1.01 for Ge and −3.12 for Se.", "The remaining notes are on the crystal's structure and ground state.", "At its size, the gap in r²SCAN is typically 20 to 40% too narrow, by our tests, and can be under half the real one."]}, "run_times": {"this_property": ["r²SCAN DFPT Γ-point phonons, permittivity and Born charges with their ground state (8 atoms, 147 k-points, 256-point k-mesh for the field's response in a reduced basis): 8.1 min on 16 vCPUs (AMD EPYC).", "r²SCAN DFPT permittivity and Born charges with their ground state (8 atoms, 432 k-points, 2,184-point k-mesh for the field's response in a reduced basis): 10 min on 32 vCPUs (AMD EPYC).", "Together these used 7.5 vCPU-hours."]}}